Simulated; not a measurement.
{"formula": "Y2WCrSi2C", "space_group": "Cm", "property": "magnetic ordering temperature, exchange couplings and magnons", "method": {"name": "r²SCAN linear response, with a classical Monte Carlo", "program": "The DFT code and UppASD 6.0.2"}, "notes": ["The spins are turned slightly, with all the electrons free to relax, and the energy is mapped on E = −Σ J e·e over pairs of unit vectors, so a positive J favours parallel spins.", "The Curie–Weiss temperature is much rougher than an ordering temperature, and can have the wrong sign where couplings compete.", "A coupling's neighbours are the number of such pairs that an atom of its first site has, on average.", "The values leave out spin–orbit coupling.", "The remaining notes are on the crystal's structure and ground state.", "r²SCAN puts the magnetic metals Cr, Fe and Co too low in energy beside many of their compounds, so one that has been made can seem unstable, most of all where that element is among its competing phases.", "r²SCAN can give a metal moments that are too large, or that the real one lacks, and can choose the wrong order."], "caution": "Some of these results are doubtful; see the notes after them.", "structure": {"cell": {"a": 10.81, "b": 3.798, "c": 7.055, "beta": 125.54}, "sites": [["Y", "2a", 0, 0, 0], ["Y", "2a", 0.147, 0, 0.589], ["W", "2a", 0.3669, 0, 0.2154], ["Cr", "2a", 0.7793, 0, 0.373], ["Si", "2a", 0.4322, 0, 0.6212], ["Si", "2a", 0.7043, 0, 0.9614], ["C", "2a", 0.579, 0, 0.2975]], "relaxed_in": "r²SCAN", "starting_structure": "a calculated one from the Open Quantum Materials Database"}, "values": {"curie_temperature_K": 120, "mean_field_temperature_K": 189, "curie_weiss_temperature_K": 189, "model_keeps_the_order": true, "magnon_bandwidth_meV": 233, "mean_spins_with_what_they_induce_μB": {"Cr": 0.68}, "chief_couplings": [{"pair": "Cr–Cr", "distance_Å": 3.8, "neighbours": 2, "J_meV": 12.6}, {"pair": "Cr–Cr", "distance_Å": 6.19, "neighbours": 4, "J_meV": 0.45}, {"pair": "Cr–Cr", "distance_Å": 7.06, "neighbours": 2, "J_meV": 2.6}, {"pair": "Cr–Cr", "distance_Å": 7.6, "neighbours": 2, "J_meV": 7.0}, {"pair": "Cr–Cr", "distance_Å": 7.85, "neighbours": 4, "J_meV": 1.0}, {"pair": "Cr–Cr", "distance_Å": 8.01, "neighbours": 4, "J_meV": -1.2}, {"pair": "Cr–Cr", "distance_Å": 10.81, "neighbours": 2, "J_meV": 1.2}]}, "ground_state": {"method": "r²SCAN", "program": "dft", "energy_above_hull_meV_per_atom": 25, "magnetic_order": "ferromagnetic"}, "notes_on_the_results": {"notes": ["In this calculation it is a metal. The moment on W (0.20 μB) counts as induced, and not as a spin. Induced moments are by Hirshfeld's partitioning.", "All of one atom's couplings add up to: Cr +49.0 meV. The model fades them out between 12 and 24 Å, and each sum is of the faded ones, though the chief couplings are given whole.", "In the model this order is stable against every small turn, so no spiral, canting or other order lies lower.", "In one direction its order has next to no stiffness, since its layers or chains are hardly coupled or since couplings cancel, and a lone layer or chain of such spins never quite orders. So the Monte Carlo's figure is only an estimate: the temperature at which the order spreads across the finite sample that was simulated, or across one of its layers. Whether and where the real crystal orders would depend on its anisotropy and on quantum fluctuations, which are left out.", "The magnons are from linear spin-wave theory without anisotropy, and the stiffness D of ħω = Dq² is 208 meV Å², the geometric mean of three principal values that run from 6.3 to 2000. That is an exchange stiffness A of 0.48 pJ/m. But the long waves depend too much on distant couplings for that to be given as a value. The higher magnons would be broadened by the electrons' spin flips. The model holds these small moments at a fixed size, so its magnons may be far off.", "The response is on a k-mesh of 756 points, with a smearing of 0.1 eV.", "Moments this small change their size as they turn, which the model leaves out, so the temperatures may be wrong by a factor of two or more.", "A metal's distant couplings converge slowly. In our test on 142 metals of up to 16 atoms, by the force theorem, a k-mesh 1.5 times as fine, with the couplings faded out by 36 Å, changed the mean-field temperature by a median 1%. It changed those stiffnesses and magnon speeds that we would give as values by a median 3%, and one in ten by over 14%, and it reversed the order's stability against small turns in 9 of the metals."]}, "run_times": {"this_property": ["r²SCAN single point (7 atoms, 135 k-points, spin-polarised, light settings): 16 s on 4 vCPUs (AMD EPYC).", "r²SCAN single point with exchange couplings (7 atoms, 756 k-points, spin-polarised): 14 min on 8 vCPUs (Intel Xeon).", "UppASD, classical Heisenberg Monte Carlo temperature scan with the model's ground state and spin waves (1 spin and 247 couplings per cell, supercells of some thousands of spins): 3.8 min on 2 vCPUs (AMD EPYC).", "Together these used 2.0 vCPU-hours."]}}